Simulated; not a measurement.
{"formula": "Y2Ni4RhSi3", "space_group": "P-4m2", "property": "Bader charges", "method": {"name": "r²SCAN, with Bader's analysis of the density", "program": "our DFT code", "known_error": "In our tests on over 100 crystals, our DFT code's and VASP's mean charges of an element differed by 0.01 e in the median, and by about 0.3 e at most, in perchlorates, where our DFT code's match a calculation with all the electrons."}, "notes": ["Sites are numbered by element in the order of the structure's list, and are given only where an element's atoms differ by 0.05 e or more.", "A Bader charge is not an oxidation state: in a salt it's usually smaller, and in an alloy it also counts how the atoms share the space.", "Our own script averages the atoms' charges, and gives any maximum of the density on a bond between two like atoms of a non-metal or metalloid to those atoms.", "Electrons between the atoms, as in an electride, count as an atom's unless the density has a maximum there."], "values": {"mean_charges_e": {"Y": 1.76, "Ni": -0.65, "Rh": -0.68, "Si": -0.08}, "charges_of_unlike_sites_e": {"Ni1": -0.62, "Ni2": -0.62, "Ni3": -0.68}, "mean_basin_volumes_Å3": {"Y": 14.2, "Ni": 14.4, "Rh": 18.0, "Si": 15.2}}, "structure": {"cell": {"a": 3.903, "c": 9.814}, "sites": [["Y", "2g", 0, 0.5, 0.2482], ["Ni", "1a", 0, 0, 0], ["Ni", "1b", 0.5, 0.5, 0], ["Ni", "2g", 0, 0.5, 0.6449], ["Rh", "1c", 0.5, 0.5, 0.5], ["Si", "1d", 0, 0, 0.5], ["Si", "2g", 0, 0.5, 0.876]], "relaxed_in": "r²SCAN", "starting_structure": "a calculated one from the Alexandria database"}, "ground_state": {"method": "r²SCAN", "program": "our DFT code", "energy_above_hull_meV_per_atom": 100, "magnetic_order": "none"}, "run_times": {"this_property": ["Our DFT code, r²SCAN single point with Bader charges (10 atoms, 588 k-points): 2.0 min on 4 vCPUs (Intel Xeon)."]}}